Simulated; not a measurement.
{"formula": "KLuCr2O8", "space_group": "P-3m1", "property": "spin–orbit splittings at the band edges", "method": {"name": "r²SCAN with spin–orbit coupling", "program": "dft", "known_error": "In our tests on 11 semiconductors with no atom heavier than tellurium, r²SCAN's split-off energies were typically 5% under the measured ones (in Carrier and Wei, arXiv:cond-mat/0403409), while its gaps are usually too narrow, and its spin splittings have had only one test against measurement (Sakano et al., arXiv:1205.3005)."}, "notes": ["The bands, and so the gap, were made self-consistent with spin–orbit coupling, with no atom moved.", "The crystal has an inversion, which with time reversal keeps every level twofold, so no band's spins are split.", "r²SCAN puts lutetium's filled 4f level too high, so it may form the valence top here or mix into it, where a real crystal's doesn't.", "The remaining notes are on the crystal's structure and ground state.", "In a chromate or an alkali metal's vanadate, the gap in r²SCAN can be too wide, as four were by 15 to 23% in our tests."], "structure": {"cell": {"a": 5.651, "c": 7.383}, "sites": [["K", "1a", 0, 0, 0], ["Lu", "1b", 0, 0, 0.5], ["Cr", "2d", "1/3", "2/3", 0.2412], ["O", "2d", "1/3", "2/3", 0.0256], ["O", "6i", 0.1737, 0.8263, 0.3148]], "relaxed_in": "r²SCAN", "starting_structure": "a guess, made by putting other elements into a known structure and scaling its cell"}, "values": {"r²SCAN_gap_without_the_coupling_eV": 2.89, "r²SCAN_gap_with_the_coupling_eV": 2.87, "valence_top_at": "Γ", "conduction_bottom_at": "Γ", "valence_spin_splitting_meV": 0, "valence_spin_splitting_coefficient_α_eV_Å": 0, "conduction_spin_splitting_meV": 0, "conduction_spin_splitting_coefficient_α_eV_Å": 0}, "ground_state": {"method": "r²SCAN", "program": "dft", "energy_above_hull_meV_per_atom": 0, "magnetic_order": "none"}, "notes_on_the_results": {"notes": ["Without the coupling, neither edge is a threefold level that lies clear of the other bands, so no split-off energy is given."]}, "run_times": {"this_property": ["r²SCAN+SOC single point with band energies (12 atoms, 48 k-points, with a search for the band edges over many further k-points): 8 s on 16 vCPUs (Intel Xeon)."]}}